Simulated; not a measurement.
{"formula": "Ba2TaWO6", "space_group": "Fm-3m", "property": "Bader charges", "method": {"name": "r²SCAN+U (U = 3 eV on W), with Bader's analysis of the density", "program": "our DFT code", "known_error": "In our tests on over 100 crystals, our DFT code's and VASP's mean charges of an element differed by 0.01 e in the median, and by about 0.3 e at most, in perchlorates, where our DFT code's match a calculation with all the electrons."}, "notes": ["A Bader charge is not an oxidation state: in a salt it's usually smaller, and in an alloy it also counts how the atoms share the space.", "Our own script averages the atoms' charges, and gives any maximum of the density on a bond between two like atoms of a non-metal or metalloid to those atoms.", "The values leave out spin–orbit coupling.", "The remaining notes are on the crystal's structure and ground state.", "The gap in r²SCAN+U may be too narrow, but a U on Mo or W can also open a gap in a crystal that is really a metal.", "The magnetic orders were compared without spin–orbit coupling, which is strong on W, and can change which is lowest.", "r²SCAN+U can choose the wrong magnetic order, or give one to a crystal that really has none."], "caution": "The crystal's structure or ground state is in some doubt; see the notes after the results.", "values": {"mean_charges_e": {"Ba": 1.58, "Ta": 2.93, "W": 2.09, "O": -1.36}, "mean_basin_volumes_Å3": {"Ba": 21.4, "Ta": 8.9, "W": 12.4, "O": 12.5}}, "structure": {"cell": {"a": 8.229}, "sites": [["Ba", "8c", 0.25, 0.25, 0.25], ["Ta", "4a", 0, 0, 0], ["W", "4b", 0.5, 0.5, 0.5], ["O", "24e", 0.2424, 0, 0]], "relaxed_in": "r²SCAN+U (U = 3 eV on W)", "starting_structure": "a calculated one from the Alexandria database"}, "ground_state": {"method": "r²SCAN+U", "program": "our DFT code", "energy_above_hull_meV_per_atom": 33, "magnetic_order": "antiferromagnetic"}, "notes_on_the_results": {"notes": ["The remaining notes are on the crystal's structure and ground state.", "The lowest calculated mixture of competing phases rests on the fitted energy of W, with which that metal's compounds are usually off by 0.1 eV for each of its atoms, and seldom by over 0.3. Alloys and other metal-rich compounds of W are left out in r²SCAN+U, and one of them might lower the mixture."]}, "run_times": {"this_property": ["Our DFT code, r²SCAN+U single point with Bader charges (20 atoms, 150 k-points, spin-polarised): 26 s on 16 vCPUs (AMD EPYC)."]}}